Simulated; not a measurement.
{"molecule": "ReO", "what": "How rhenium monoxide ionises, takes up an electron and breaks into ions, in the gas", "formula": "ORe", "about": "Each species is calculated as one molecule in vacuum, in its lowest form found. Molecules are chosen to fill series, and some have never been made.", "series": ["The ions of MO, in the gas", "The ions of ReOₙ, in the gas", "The ions of ReOFₙ, in the gas", "The ions of ReOClₙ, in the gas", "Ions by the loss of O from MO, in the gas", "Ions by the loss of O from ReOₙ, in the gas", "Ions by the loss of O from ReOFₙ, in the gas", "Ions by the loss of O from ReOClₙ, in the gas"], "method": {"program": "PySCF 2.15.1, with density fitting. Our own code converges most of its orbitals, by direct minimisation, moves the atoms, and does some of its sums in a faster order.", "structures": "Relaxed in ωB97X-D3(BJ) and def2-TZVP (def2-SVP on C and H past 12 atoms), with core potentials beyond Kr, and with diffuse s and p functions for an anion. Differences of its forces gave the harmonic vibrations. Hirshfeld's charges and spins rest on spherical, spin-restricted Hartree–Fock atoms in their ground configurations, with fractional fillings.", "search": "A neutral's shapes, conformers and spins were searched with the learned potential OrbMol-v2, and then with DFT. Each ion was relaxed in its likely spins, first in def2-SVP, from the neutral's structure, from forms that the potential proposed and, with up to 8 atoms, from stretched and bent ones. It's the lowest form that any start reached, even if its bonds changed. Other isomers weren't searched for, and may lie lower.", "energies": "Differences of single points on those structures, with all electrons and scalar relativity (X2C), in x2c-TZVPPall with diffuse s, p and d functions (on H, x2c-TZVPall with a diffuse s). Each electronic state is the lowest found in ωB97X-D3(BJ), and the other methods start from it. Open shells are unrestricted, and so is a singlet where that was found to lower it. The main method is ωB97M-V, whose VV10 term is added after convergence, and B2GP-PLYP is a double hybrid. Each species has the spin that is lowest in ωB97M-V, unless all three other functionals put another lower. PBE0, and r²SCAN more so, tend to spread a hole or an extra electron too widely, which makes such ions too stable. An anion counts only if it holds its electron, in ωB97M-V and at its own structure, since the energy of one that doesn't depends on the basis.", "CCSD(T)": "On BHandHLYP's determinant of the same state, in x2c-QZVPPall with diffuse s to f functions (on H, x2c-TZVPPall with diffuse s and p). The empty orbitals are cut to the natural ones with fillings over about 10⁻⁴, and MP2 adds the rest. The valence is correlated, with the outer core of groups 1 to 12 and the filled d shell of groups 13 and 14. It isn't extrapolated to a complete basis.", "shared_terms": "Every method's value includes the same spin–orbit shift, from two-component X2C with Boettger's screening, in a split-valence basis, with 30% exact and 70% non-collinear Slater exchange, whose spin part is scaled where a transition metal's spin would otherwise change. In tests that scaling itself lowered a state by up to 0.14 eV (2% of an ionisation energy), and which states had it isn't recorded. The shift can also miss much of a degenerate level's lowering, which matters most in small radicals of heavy metals. Adiabatic values and thresholds are for 0 K, with the same unscaled zero-point energies. Vertical ones have none. An affinity is positive where the anion lies below the neutral."}, "checks_against_measurements": ["On 24 measured vertical ionisation energies of transition metals' compounds (d⁰ and d¹⁰ halides and oxides, metallocenes and two carbonyls), ωB97M-V is off by a mean of 0.22 eV (2.3%), which passes the limit of 5% that was set beforehand, as do its trends. Its mean signed error is -0.7%, and its largest is 0.64 eV. Its differences between related molecules are 32% off, and 27 of the 30 that are clearly not zero have the right sign. The other methods' mean errors are PBE0-D3(BJ) 3.5% on 24, r²SCAN-D4 4.2% on 24, B2GP-PLYP-D3(BJ) 4.2% on 24, CCSD(T) 1.6% on 16.", "On 23 measured adiabatic ionisation energies of transition metals' compounds (small oxides, carbonyls, Cp compounds and three monofluorides), ωB97M-V is off by a mean of 0.22 eV (2.9%), which passes the limit of 5% that was set beforehand, as do its trends. It had no case like this one, so this counts as unchecked.", "On 36 measured adiabatic electron affinities of transition metals' compounds (mostly oxides and carbonyls, with only two halides), ωB97M-V is off by a mean of 0.20 eV (9.8%), which passes the limit of 12% that was set beforehand, as do its trends. It had no case like this one, so this counts as unchecked.", "On 14 measured vertical detachment energies (two thirds of them of metal halides' closed-shell anions), ωB97M-V is off by a mean of 0.13 eV (2.7%), but that is too few to judge. It gave no value for 1 more. Its mean signed error is -2.0%, and its largest is 0.22 eV. Its differences between related molecules are 17% off, and 5 of the 5 that are clearly not zero have the right sign. The other methods' mean errors are PBE0-D3(BJ) 11.1% on 14, r²SCAN-D4 15.0% on 14, B2GP-PLYP-D3(BJ) 5.4% on 14, CCSD(T) 1.2% on 14.", "On 16 measured thresholds of dissociative ionisation (of halomethanes, three hydrides and three carbonyls), ωB97M-V is off by a mean of 0.25 eV (2.1%), which passes the limit of 3% that was set beforehand, as do its trends. It had no case like this one, so this counts as unchecked.", "Vertical affinities and the other thresholds have no check of their own."], "check_of_the_search": "120 of these molecules, of up to 25 atoms, were drawn at random and calculated again from other starts, with twice the search. Of 63 main-group ones, 59 kept their ionisation energies and adiabatic affinity within 0.05 eV (about 0.5% of an ionisation energy), and in 1 a value changed by over 0.2 eV or only one search found the ion. Of 57 with a transition metal, 54 kept their ionisation energies and adiabatic affinity within 0.05 eV (about 0.5% of an ionisation energy), and in none a value changed by over 0.2 eV or only one search found the ion.", "check_in_a_second_code": "Psi4 1.11 repeated ωB97M-V's single points for 56 small molecules drawn at random, from its own first guess and with no search for the electronic state. Of 99 adiabatic ionisation energies and affinities, 88 agree within 0.02 eV (about 0.2% of an ionisation energy, or 1% of an affinity), and 9 differ by over 0.1 eV. In 8 of those Psi4's total energies are the higher, as they would be if it stopped in a higher state. The median difference is 0.3 meV. ", "doubts": ["Some of these results are doubtful; see the notes after them."], "ionisation": {"vertical_ionisation_energy": {"eV": {"ωB97M-V": 8.53, "PBE0-D3(BJ)": 8.24, "r²SCAN-D4": 8.22, "B2GP-PLYP-D3(BJ)": 8.7, "CCSD(T)": 8.38}, "agreement": "They agree on its sign, and span 0.48 eV (6% of ωB97M-V's)."}, "adiabatic_ionisation_energy": {"eV": {"ωB97M-V": 8.53, "PBE0-D3(BJ)": 8.23, "r²SCAN-D4": 8.22, "B2GP-PLYP-D3(BJ)": 8.66, "CCSD(T)": 8.38}, "agreement": "They agree on its sign, and span 0.44 eV (5% of ωB97M-V's).", "of_which_eV": {"zero-point": 0.0}}, "the_ion's_relaxation_from_the_neutral's_structure_in_ωB97M-V_eV": -0.01, "the_orbital_that_is_emptied_in_ωB97M-V": {"percent_on": {"Re 6s": 75, "Re 5d": 22}, "rms_radius_Å": 1.7, "without_that_electron_it_is_a": "quintet"}}, "attachment": {"vertical_electron_affinity": {"eV": {"ωB97M-V": 1.61, "PBE0-D3(BJ)": 1.58, "r²SCAN-D4": 1.51, "B2GP-PLYP-D3(BJ)": 1.45, "CCSD(T)": 1.49}, "agreement": "They agree on its sign, and span 0.16 eV (10% of ωB97M-V's)."}, "adiabatic_electron_affinity": {"eV": {"ωB97M-V": 1.71, "PBE0-D3(BJ)": 1.67, "r²SCAN-D4": 1.62, "B2GP-PLYP-D3(BJ)": 1.59, "CCSD(T)": 1.65}, "agreement": "They agree on its sign, and span 0.12 eV (7% of ωB97M-V's).", "of_which_eV": {"zero-point": 0.01}}, "anion's_vertical_detachment_energy": {"eV": {"ωB97M-V": 1.98, "PBE0-D3(BJ)": 1.63, "r²SCAN-D4": 1.52, "B2GP-PLYP-D3(BJ)": 1.79, "CCSD(T)": 1.86}, "agreement": "They agree on its sign, and span 0.46 eV (23% of ωB97M-V's).", "of_which_eV": {"spin–orbit": 0.04}}, "the_ion's_relaxation_from_the_neutral's_structure_in_ωB97M-V_eV": -0.09, "the_extra_electron's_orbital_in_the_relaxed_anion_in_ωB97M-V": {"percent_on": {"Re 6s": 82, "Re 5d": 11, "beyond the free atoms' filled and partly filled shells": 6}, "rms_radius_Å": 2.0, "without_that_electron_it_is_a": "sextet"}}, "breaking": {"a_threshold_is": "The least energy that an electron has to bring, for two parts at rest in their lowest forms. An ion can appear later than that, since no barrier or rate of breaking is calculated, and attachment happens only at the molecule's resonances, which aren't calculated either. A negative threshold means that the step gives out energy. To break a bond into neutrals or an ion pair, an electron usually has to excite the molecule first, which can take several eV more than the energy given. Only the breaks that are listed were calculated, and another, such as one within a ligand or the loss of H2 or HX, may need less.", "breaks": [{"parts": [{"species": "Re", "name": "rhenium atom", "spins": {"Re": "sextet", "Re⁺": "septet"}, "in_ωB97M-V_eV": {"adiabatic ionisation energy": 7.96}, "notes": ["No form of Re⁻ was found that holds its electron and lies less than 1 eV above Re, in ωB97X-D3(BJ) and without zero-point energy."]}, {"species": "O", "name": "oxygen atom", "spins": {"O": "triplet", "O⁺": "quartet", "O⁻": "doublet"}, "in_ωB97M-V_eV": {"adiabatic ionisation energy": 13.79, "adiabatic electron affinity": 1.47}}], "thresholds": [{"bond dissociation energy at 0 K": "ReO → Re + O", "eV": {"ωB97M-V": 4.77, "PBE0-D3(BJ)": 4.96, "r²SCAN-D4": 5.51, "B2GP-PLYP-D3(BJ)": 5.08, "CCSD(T)": 4.88}, "agreement": "They agree on its sign, and span 0.74 eV (16% of ωB97M-V's).", "of_which_eV": {"zero-point": -0.07}}, {"dissociative ionisation": "e⁻ + ReO → Re⁺ + O + 2 e⁻", "eV": {"ωB97M-V": 12.71, "PBE0-D3(BJ)": 12.44, "r²SCAN-D4": 12.83, "B2GP-PLYP-D3(BJ)": 12.89, "CCSD(T)": 12.56}, "agreement": "They agree on its sign, and span 0.45 eV (4% of ωB97M-V's).", "of_which_eV": {"zero-point": -0.07}, "dissociation_energy_of_ReO⁺_into_these_in_ωB97M-V_eV": 4.38}, {"dissociative ionisation": "e⁻ + ReO → Re + O⁺ + 2 e⁻", "eV": {"ωB97M-V": 18.56, "PBE0-D3(BJ)": 18.79, "r²SCAN-D4": 19.2, "B2GP-PLYP-D3(BJ)": 18.72, "CCSD(T)": 18.38}, "agreement": "They agree on its sign, and span 0.82 eV (4% of ωB97M-V's).", "of_which_eV": {"zero-point": -0.07}, "dissociation_energy_of_ReO⁺_into_these_in_ωB97M-V_eV": 10.21}, {"dissociative attachment": "e⁻ + ReO → Re + O⁻", "eV": {"ωB97M-V": 3.3, "PBE0-D3(BJ)": 3.6, "r²SCAN-D4": 4.02, "B2GP-PLYP-D3(BJ)": 3.7, "CCSD(T)": 3.48}, "agreement": "They agree on its sign, and span 0.72 eV (22% of ωB97M-V's).", "of_which_eV": {"zero-point": -0.07}, "dissociation_energy_of_ReO⁻_into_these_in_ωB97M-V_eV": 5.18}, {"ion pair": "e⁻ + ReO → Re⁺ + O⁻ + e⁻", "eV": {"ωB97M-V": 11.24, "PBE0-D3(BJ)": 11.07, "r²SCAN-D4": 11.34, "B2GP-PLYP-D3(BJ)": 11.51, "CCSD(T)": 11.17}, "agreement": "They agree on its sign, and span 0.44 eV (4% of ωB97M-V's).", "of_which_eV": {"zero-point": -0.07}}]}], "notes": ["In ωB97M-V the lowest dissociative ionisation here is e⁻ + ReO → Re⁺ + O + 2 e⁻, at 12.71 eV. It's the lowest in the other methods too."]}, "structures": [{"species": "ReO", "spin": "quartet", "⟨S²⟩_in_ωB97M-V": 3.78, "spins_relaxed": ["doublet", "quartet", "sextet"], "electronic_energies_of_other_low_spins_over_this_one_eV": {"doublet": {"ωB97M-V": 0.09, "PBE0-D3(BJ)": 0.08, "r²SCAN-D4": -0.04, "B2GP-PLYP-D3(BJ)": 0.04, "note": "This is a mixture of spins (⟨S²⟩ is 1.08 in ωB97M-V), so the pure doublet's gap may differ much."}, "sextet": {"ωB97M-V": 0.22, "PBE0-D3(BJ)": -0.09, "r²SCAN-D4": -0.15, "B2GP-PLYP-D3(BJ)": 0.18}}, "starts_relaxed": {"by the learned potential": 30, "by DFT": 9}, "in_ωB97X-D3(BJ)": {"parts": [{"part": "Re", "count": 1, "Hirshfeld_charge_e": 0.27, "Hirshfeld_spin": 2.89}, {"part": "O", "count": 1, "distances_Å": {"Re–O": 1.674}, "Hirshfeld_charge_e": -0.27, "Hirshfeld_spin": 0.11}], "zero_point_energy_eV": 0.067, "harmonic_wavenumbers_cm⁻¹": "1073", "atoms_Å": "Re 0.000 0.000 0.000; O 0.249 0.740 1.480"}}, {"species": "ReO⁺", "spin": "quintet", "⟨S²⟩_in_ωB97M-V": 6.05, "spins_relaxed": ["singlet", "triplet", "quintet"], "electronic_energies_of_other_low_spins_over_this_one_eV": {"triplet": {"ωB97M-V": 0.0, "PBE0-D3(BJ)": 0.21, "r²SCAN-D4": 0.25, "B2GP-PLYP-D3(BJ)": -0.37}, "singlet": {"ωB97M-V": 0.23, "PBE0-D3(BJ)": 0.48, "r²SCAN-D4": 0.47, "B2GP-PLYP-D3(BJ)": -0.14, "note": "This is a mixture of spins (⟨S²⟩ is 0.99 in ωB97M-V), so the pure singlet's gap may differ much."}}, "starts_relaxed": {"by DFT": 12}, "in_ωB97X-D3(BJ)": {"parts": [{"part": "Re", "count": 1, "Hirshfeld_charge_e": 1.12, "Hirshfeld_spin": 3.87}, {"part": "O", "count": 1, "distances_Å": {"Re–O": 1.664}, "Hirshfeld_charge_e": -0.12, "Hirshfeld_spin": 0.13}], "zero_point_energy_eV": 0.066, "harmonic_wavenumbers_cm⁻¹": "1065", "atoms_Å": "Re 0.000 0.000 0.000; O 0.261 0.719 1.478"}}, {"species": "ReO⁻", "spin": "quintet", "⟨S²⟩_in_ωB97M-V": 6.04, "spins_relaxed": ["singlet", "triplet", "quintet", "septet"], "electronic_energies_of_other_low_spins_over_this_one_eV": {"triplet": {"ωB97M-V": 0.54, "PBE0-D3(BJ)": 0.45, "r²SCAN-D4": 0.26, "B2GP-PLYP-D3(BJ)": 0.43, "note": "This is a mixture of spins (⟨S²⟩ is 2.35 in ωB97M-V), so the pure triplet's gap may differ much."}}, "starts_relaxed": {"by DFT": 13}, "in_ωB97X-D3(BJ)": {"parts": [{"part": "Re", "count": 1, "Hirshfeld_charge_e": -0.5, "Hirshfeld_spin": 3.75}, {"part": "O", "count": 1, "distances_Å": {"Re–O": 1.742}, "Hirshfeld_charge_e": -0.5, "Hirshfeld_spin": 0.25}], "zero_point_energy_eV": 0.057, "harmonic_wavenumbers_cm⁻¹": "912", "atoms_Å": "Re 0.000 0.000 0.000; O 0.275 0.742 1.552"}}], "notes_on_the_results": {"doubts": ["CCSD(T) is unsure, since its triples move it by 0.90 eV for e⁻ + ReO → Re⁺ + O + 2 e⁻ (and over 0.6 eV for 3 more thresholds).", "The methods disagree on the spin of ReO: the doublet is lower in r²SCAN-D4, by up to 0.04 eV. The relaxed ReO is taken as the quartet in every method.", "The methods disagree on the spin of ReO: the sextet is lower in PBE0-D3(BJ) and r²SCAN-D4, by up to 0.15 eV. The relaxed ReO is taken as the quartet in every method.", "The run of ReO with spin–orbit coupling didn't converge in its own spin, so its values lack that shift.", "The methods disagree on the spin of ReO⁺: the triplet is lower in B2GP-PLYP-D3(BJ), by up to 0.37 eV. The relaxed ReO⁺ is taken as the quintet in every method.", "The methods disagree on the spin of ReO⁺: the singlet is lower in B2GP-PLYP-D3(BJ), by up to 0.14 eV. The relaxed ReO⁺ is taken as the quintet in every method.", "In r²SCAN-D4 the adiabatic affinity is above the vertical detachment energy, by up to 0.14 eV in electronic energy, which a method's own lowest structures and states couldn't give. These are single points on ωB97X-D3(BJ)'s, so at least one of the two values is poor there."]}, "run_times": ["search over shapes, conformers and spins, with the learned potential OrbMol-v2 (2 atoms): 13 s on 4 vCPUs (AMD EPYC).", "ωB97X-D3(BJ) relaxations of a neutral species, with its vibrations, and its single points in four functionals and with spin–orbit coupling, and its ions at that structure, its Hartree–Fock orbitals and its dipole in small fields, in PySCF, 3 runs (1 to 2 atoms): 36 to 385 s each on 4 vCPUs (AMD EPYC).", "CCSD(T) in a quadruple-zeta basis, in PySCF, 3 runs (2 atoms): 59 to 170 s each on 8 vCPUs (AMD EPYC).", "ωB97X-D3(BJ) relaxations of a cation, with its vibrations, and its single points in four functionals and with spin–orbit coupling, in PySCF, 3 runs (1 to 2 atoms): 7 to 170 s each on 4 vCPUs (AMD EPYC).", "ωB97X-D3(BJ) relaxations of an anion, with its vibrations, and its single points in four functionals and with spin–orbit coupling, in PySCF, 2 runs (1 to 2 atoms): 10 to 358 s each on 4 vCPUs (AMD EPYC).", "CCSD(T) in a quadruple-zeta basis, in PySCF, 5 runs (1 atoms): 5 to 49 s each on 4 vCPUs (AMD EPYC).", "ωB97X-D3(BJ) relaxations of an anion, in PySCF (1 atoms): 19 s on 4 vCPUs (AMD EPYC)."]}